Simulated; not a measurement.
{"material": "amorphous SiO₂/largely crystalline HfO₂ with an oxide layer of 50% Ce and 50% Li", "family": "dipole layers between amorphous silica and largely crystalline hafnia", "design": {"dopant": "Li", "codopant": "Ce", "share": 50}, "added_cations_1e14_per_cm2": {"Ce": 3.63, "Li": 3.63}, "method": "Learned potentials made this structure. NEP89 quenched the two films, and PET-MAD relaxed them, and then, with every mass set to 25 u, melted the middle of the stack at 5000 K, held it at 3200 K for 4.5 ps, cooled it to 1400 K in 9 ps and then to 100 K, and relaxed it. r²SCAN at 500 eV (PAW, Γ point, dipole correction) then relaxed it for up to 12 steps, towards 0.12 eV/Å. Atoms tagged 0 stayed where the potentials put them, and those tagged 2 moved as one body. The undoped stacks' and crystalline oxides' values were calculated beforehand in the DFT code, with the same PAW files. A threshold shift is the vacuum step of a blank, which is the same stack with a layer of HfO₂, less this stack's.", "check_against_measurements": "This method missed its check: for six elements, differences between mean shifts were 0.32 V off, where 0.25 was allowed and predicting no change gives 0.44. That supports a large change's direction, and not its size. The other quantities are unchecked. No measured shift was compared for Ce. No measured shift was compared for Li.", "limits": "There is no silicon channel, gate metal or fixed charge, and the layer was put at the interface by hand. The potentials have no explicit long-range electrostatics. PET-MAD's energies favour large dipoles more than r²SCAN's do, so it probably exaggerates differences between layers. The slab's free faces can set its gap. The melt's height is fixed by an assumed volume for each oxide, which the added thickness mostly repeats.", "note": "This is one small glass. Its step scatters from glass to glass by 0.6 to 1.2 V, depending on the layer, so only the mean of many is a prediction. A state's shares are as the DFT code divides it among the atoms, and another division would give other shares.", "zero_of_the_shifts": "The blank only adds HfO₂ to HfO₂, which should shift nothing, yet its vacuum step lies 0.26 ± 0.05 V from that of the stack with no layer, for an unknown cause. So the zero of these shifts is unsure by about that much, and those from the blank were mostly more negative than the measured ones.", "threshold_shift_of_all_cells_V": {"mean": -0.729, "standard_error": 0.064, "cells": 121, "mean_from_the_stack_with_no_layer": -0.467}, "r2SCAN": {"vacuum_step_hafnia_less_silica_eV": -0.178, "slab_gap_eV": 1.301, "highest_filled_state_shares": {"O": 0.93, "Si": 0.0, "Hf": 0.03, "Ce": 0.01, "Li": 0.03}, "lowest_empty_state_shares": {"O": 0.03, "Si": 0.0, "Hf": 0.0, "Ce": 0.97, "Li": 0.0}, "threshold_shift_V": -1.188, "largest_force_left_eV_per_angstrom": 0.226, "dopants": {"Ce": {"effective_coordination_number": 4.86, "oxygen_bond_angstrom": 2.238, "share_of_its_oxygens_on_Si": 0.53, "share_of_its_oxygens_on_Hf": 0.59}, "Li": {"effective_coordination_number": 3.15, "oxygen_bond_angstrom": 1.929, "share_of_its_oxygens_on_Si": 0.31, "share_of_its_oxygens_on_Hf": 0.62}}, "Si_O_Si_bridges": 42, "oxygens_on_one_Si": 12, "O_O_bonds": 0}, "structure_from_the_learned_potentials": {"cell_angstrom": [10.5, 10.5, 28.0], "elements": "O O O O O Si Si O Si Si Si Si O O O O O O Si O O O Si O Si Si O Si Si O O O O O O Si O O O O Si O O O O Si Si Si O O O Si Si Si O O O O O O O Si O O O Si O O Si Si O O Hf O O O Hf Hf O O O O Hf O O Hf O O Hf O Hf O O O Hf O O O O O Hf Hf O O O O O O O Hf O O O O O O O Hf Hf Hf Hf O O O O O Hf O O Hf Hf O O Hf Hf O O Hf Hf O Hf Hf O O O Ce Li O O O O O Ce Li O O O Li Li Ce Ce O", "tags": "000111011101001011000011101100111010001100010100101011000010011110001111122112112121112111222211122221122222211211121122211122222212112112111221111111111111111111", "positions_angstrom": [[0.65, 7.372, 8.474], [7.923, 1.244, 8.703], [8.606, 9.774, 5.69], [3.5, 4.469, 13.476], [0.972, 4.13, 13.061], [7.83, 7.038, 9.792], [7.054, 9.508, 6.133], [1.913, 3.301, 15.998], [8.459, 2.756, 9.006], [5.374, 6.229, 11.647], [3.577, 5.791, 7.065], [3.826, 7.672, 13.968], [9.646, 9.429, 7.998], [1.666, 3.479, 5.138], [8.145, 8.638, 9.948], [0.365, 2.667, 7.236], [0.15, 8.432, 10.526], [4.114, 6.225, 10.64], [6.63, 6.561, 6.868], [2.725, 1.775, 6.76], [2.504, 6.864, 6.466], [7.392, 6.573, 8.313], [2.433, 3.644, 12.559], [1.468, 1.511, 11.046], [6.785, 3.375, 11.558], [6.426, 0.661, 8.44], [5.677, 0.358, 9.831], [0.252, 6.917, 9.963], [10.016, 9.482, 6.43], [9.395, 3.806, 5.365], [10.005, 2.594, 9.552], [9.195, 7.948, 12.897], [3.814, 9.361, 18.793], [0.58, 0.2, 6.246], [7.842, 3.294, 12.749], [1.262, 1.297, 7.249], [8.175, 3.65, 7.678], [7.003, 2.709, 5.439], [7.521, 3.485, 10.12], [6.677, 6.875, 10.907], [0.353, 3.848, 6.089], [1.536, 0.612, 8.678], [5.041, 6.431, 7.157], [5.674, 2.205, 11.602], [3.737, 4.37, 6.319], [8.368, 3.079, 16.53], [5.783, 1.675, 5.748], [3.136, 2.977, 5.754], [9.255, 6.253, 10.092], [4.432, 2.27, 5.021], [6.269, 10.263, 12.482], [7.929, 3.869, 6.092], [2.831, 5.372, 10.144], [0.461, 1.283, 9.86], [6.676, 9.743, 7.706], [6.801, 7.912, 5.963], [5.627, 1.62, 7.383], [6.175, 0.134, 5.306], [1.409, 6.036, 10.604], [0.434, 5.36, 6.706], [0.163, 8.031, 6.013], [9.587, 9.322, 9.617], [9.811, 0.237, 10.3], [2.581, 2.079, 13.103], [5.026, 7.098, 12.975], [0.928, 6.899, 6.919], [2.892, 5.455, 8.496], [7.207, 5.324, 5.981], [5.374, 0.598, 11.431], [2.326, 0.732, 12.194], [2.792, 3.957, 10.961], [0.158, 6.28, 14.431], [0.537, 2.718, 17.547], [1.809, 0.254, 20.966], [0.053, 8.359, 22.976], [10.49, 6.789, 19.295], [7.206, 8.347, 17.225], [3.556, 1.671, 21.45], [4.405, 4.158, 16.078], [1.377, 6.351, 17.034], [7.057, 0.301, 22.921], [3.603, 1.406, 19.324], [0.054, 6.919, 21.453], [3.706, 6.801, 15.371], [3.784, 0.27, 11.647], [8.809, 5.6, 18.724], [5.304, 8.034, 21.162], [0.056, 8.75, 15.326], [2.023, 10.421, 18.804], [7.122, 1.452, 19.353], [5.305, 9.507, 22.551], [8.816, 5.506, 20.967], [3.555, 0.302, 22.922], [8.802, 8.031, 21.165], [3.682, 2.758, 17.468], [2.202, 3.69, 18.518], [9.076, 1.82, 17.345], [7.051, 8.36, 22.979], [5.305, 2.785, 21.159], [7.057, 5.55, 22.922], [5.306, 4.257, 22.55], [1.596, 5.537, 18.856], [4.139, 9.098, 14.722], [0.058, 5.55, 22.926], [3.556, 5.552, 22.924], [3.556, 8.362, 22.977], [8.816, 0.254, 20.967], [1.808, 5.504, 20.967], [0.058, 0.3, 22.924], [0.071, 8.235, 17.253], [10.339, 4.309, 18.597], [8.806, 2.783, 21.164], [3.424, 6.518, 19.246], [8.896, 9.54, 17.203], [1.454, 10.126, 12.938], [1.805, 8.032, 21.166], [7.538, 5.404, 14.525], [3.904, 8.38, 16.829], [3.554, 6.922, 21.451], [7.053, 6.921, 21.453], [1.806, 9.507, 22.552], [5.278, 1.558, 17.303], [8.791, 6.944, 17.207], [2.008, 8.966, 17.185], [5.31, 0.258, 20.966], [0.057, 3.11, 22.974], [8.806, 9.506, 22.552], [7.054, 3.111, 22.975], [1.808, 2.782, 21.162], [1.808, 4.256, 22.551], [8.883, 0.276, 18.807], [3.558, 3.11, 22.976], [7.092, 9.452, 18.921], [5.225, 5.766, 18.849], [7.055, 1.673, 21.451], [0.17, 9.511, 18.891], [9.725, 3.678, 15.838], [8.809, 4.256, 22.551], [5.398, 0.21, 18.807], [4.895, 1.778, 14.454], [0.503, 8.345, 13.51], [0.057, 1.669, 21.45], [5.307, 5.507, 20.965], [0.176, 1.512, 19.27], [4.934, 3.909, 18.599], [9.281, 4.804, 13.722], [8.527, 7.705, 14.64], [5.458, 7.085, 17.328], [7.252, 2.537, 15.508], [7.756, 4.133, 17.649], [7.184, 8.88, 15.238], [7.071, 6.505, 19.339], [2.017, 5.28, 15.107], [2.239, 1.676, 14.992], [2.381, 7.442, 13.295], [2.019, 1.229, 17.248], [5.476, 9.631, 16.922], [6.448, 2.874, 18.352], [7.627, 8.826, 12.22], [6.04, 0.182, 14.895], [5.674, 3.882, 14.53], [5.863, 4.705, 11.95]]}, "structure_after_r2SCAN": {"cell_angstrom": [10.5, 10.5, 28.0], "elements": "O O O O O Si Si O Si Si Si Si O O O O O O Si O O O Si O Si Si O Si Si O O O O O O Si O O O O Si O O O O Si Si Si O O O Si Si Si O O O O O O O Si O O O Si O O Si Si O O Hf O O O Hf Hf O O O O Hf O O Hf O O Hf O Hf O O O Hf O O O O O Hf Hf O O O O O O O Hf O O O O O O O Hf Hf Hf Hf O O O O O Hf O O Hf Hf O O Hf Hf O O Hf Hf O Hf Hf O O O Ce Li O O O O O Ce Li O O O Li Li Ce Ce O", "tags": "000111011101001011000011101100111010001100010100101011000010011110001111122112112121112111222211122221122222211211121122211122222212112112111221111111111111111111", "positions_angstrom": [[0.65, 7.372, 8.474], [7.923, 1.244, 8.703], [8.606, 9.774, 5.69], [3.622, 4.647, 13.497], [1.099, 4.156, 13.038], [7.851, 7.094, 9.776], [7.054, 9.508, 6.133], [2.418, 3.682, 15.912], [8.464, 2.759, 9.003], [5.4, 6.341, 11.623], [3.577, 5.791, 7.065], [4.043, 7.83, 14.049], [9.646, 9.429, 7.998], [1.666, 3.479, 5.138], [8.188, 8.693, 9.935], [0.365, 2.667, 7.236], [0.216, 8.464, 10.509], [4.118, 6.376, 10.634], [6.63, 6.561, 6.868], [2.725, 1.775, 6.76], [2.504, 6.864, 6.466], [7.392, 6.573, 8.313], [2.603, 3.774, 12.584], [1.515, 1.646, 11.026], [6.746, 3.446, 11.499], [6.426, 0.661, 8.44], [5.67, 0.35, 9.804], [0.278, 6.941, 9.971], [10.016, 9.482, 6.43], [9.395, 3.806, 5.365], [10.009, 2.61, 9.545], [9.265, 8.611, 12.883], [4.374, 9.713, 18.813], [0.58, 0.2, 6.246], [7.744, 3.31, 12.732], [1.262, 1.297, 7.249], [8.175, 3.65, 7.678], [7.003, 2.709, 5.439], [7.546, 3.526, 10.099], [6.688, 6.954, 10.859], [0.353, 3.848, 6.089], [1.536, 0.612, 8.678], [5.041, 6.431, 7.157], [5.599, 2.315, 11.458], [3.737, 4.37, 6.319], [8.955, 3.553, 16.591], [5.783, 1.675, 5.748], [3.136, 2.977, 5.754], [9.268, 6.308, 10.105], [4.432, 2.27, 5.021], [6.35, 10.453, 12.411], [7.929, 3.869, 6.092], [2.878, 5.449, 10.148], [0.495, 1.322, 9.872], [6.676, 9.743, 7.706], [6.801, 7.912, 5.963], [5.627, 1.62, 7.383], [6.175, 0.134, 5.306], [1.436, 6.067, 10.611], [0.434, 5.36, 6.706], [0.163, 8.031, 6.013], [9.646, 9.349, 9.618], [9.857, 0.265, 10.31], [2.817, 2.2, 13.044], [5.162, 7.187, 12.984], [0.928, 6.899, 6.919], [2.892, 5.455, 8.496], [7.207, 5.324, 5.981], [5.376, 0.7, 11.372], [2.407, 0.877, 12.163], [2.923, 4.051, 10.971], [0.182, 6.436, 14.008], [1.154, 3.103, 17.526], [2.427, 0.651, 20.922], [0.671, 8.756, 22.932], [11.102, 7.18, 19.264], [7.772, 8.682, 17.166], [4.174, 2.067, 21.405], [5.053, 4.47, 16.132], [1.746, 6.628, 16.98], [7.675, 0.698, 22.877], [4.211, 1.779, 19.277], [0.672, 7.316, 21.408], [3.976, 6.985, 15.453], [3.816, 0.317, 11.587], [9.417, 5.972, 18.762], [5.922, 8.43, 21.118], [0.619, 8.869, 15.334], [2.569, 10.778, 18.78], [7.731, 1.813, 19.329], [5.923, 9.904, 22.507], [9.434, 5.902, 20.922], [4.173, 0.698, 22.878], [9.42, 8.428, 21.12], [4.323, 3.057, 17.493], [2.812, 4.079, 18.426], [9.636, 2.228, 17.282], [7.669, 8.756, 22.935], [5.923, 3.182, 21.115], [7.675, 5.947, 22.877], [5.924, 4.653, 22.506], [2.191, 5.901, 18.813], [4.511, 9.254, 14.727], [0.676, 5.947, 22.882], [4.174, 5.948, 22.88], [4.174, 8.758, 22.933], [9.434, 0.65, 20.922], [2.426, 5.9, 20.923], [0.676, 0.696, 22.88], [0.574, 8.57, 17.275], [10.946, 4.661, 18.646], [9.424, 3.179, 21.12], [4.033, 6.907, 19.07], [9.427, 9.926, 17.111], [1.542, 10.277, 12.883], [2.423, 8.429, 21.122], [7.746, 5.746, 14.093], [4.408, 8.588, 16.939], [4.172, 7.318, 21.407], [7.671, 7.318, 21.408], [2.424, 9.903, 22.508], [5.973, 1.924, 17.306], [9.328, 7.296, 17.241], [2.532, 9.247, 17.261], [5.928, 0.655, 20.922], [0.675, 3.506, 22.929], [9.424, 9.902, 22.507], [7.672, 3.508, 22.931], [2.426, 3.179, 21.118], [2.426, 4.652, 22.507], [9.45, 0.654, 18.743], [4.176, 3.507, 22.932], [7.661, 9.808, 18.852], [5.857, 6.091, 18.808], [7.673, 2.069, 21.406], [0.685, 9.904, 18.874], [10.315, 4.221, 15.934], [9.427, 4.652, 22.507], [5.988, 0.544, 18.778], [5.183, 2.007, 14.616], [0.593, 8.546, 13.469], [0.675, 2.066, 21.406], [5.925, 5.903, 20.921], [0.797, 1.879, 19.202], [5.52, 4.238, 18.643], [9.446, 4.688, 13.746], [8.232, 7.673, 14.075], [6.072, 7.365, 17.245], [7.96, 3.268, 15.36], [8.308, 4.52, 17.741], [7.563, 9.109, 15.17], [7.666, 6.9, 19.312], [2.084, 5.628, 15.022], [3.111, 2.076, 14.968], [2.579, 7.624, 13.407], [2.65, 1.592, 17.214], [5.928, 9.931, 16.89], [7.027, 3.216, 18.38], [7.886, 9.375, 11.974], [6.312, 0.274, 14.786], [5.998, 4.169, 14.458], [5.866, 4.797, 11.86]]}, "run_times": ["melt and quench of 2 cells with the learned potential PET-MAD, 64 runs (162 atoms): 2,129 to 5,358 s each on 4 vCPUs (AMD EPYC, Intel Xeon).", "r²SCAN relaxation, 128 runs (162 atoms): 332 to 5,263 s each on 16 vCPUs (AMD EPYC, Intel Xeon).", "HSE06 single point, 4 runs (162 atoms): 456 to 1,578 s each on 16 vCPUs (AMD EPYC, Intel Xeon)."]}